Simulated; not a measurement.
{"material": "HfO2 with Ce on 12.5% of the cation sites, with the dopants filling adjacent cation planes in turn, normal to the polar phase's b axis, stress-free", "series": ["HfO2 with 4 Ce on cation sites, in a cell of 32 formula units, stress-free: the dopants' arrangement changes", "HfO2 with 4 X on cation sites, in a cell of 32 formula units, with the dopants filling adjacent cation planes in turn, normal to the polar phase's b axis, stress-free: the element X changes", "HfO2 with n Ce on cation sites, in a cell of 32 formula units, with the dopants filling adjacent cation planes in turn, normal to the polar phase's b axis, stress-free: the number n changes"], "method": "Plane-wave PAW DFT in our DFT code, with static nuclei, in a neutral periodic cell of 32 formula units, Hf28Ce4O64. Structures were searched with the learned potential PET-MAD, which also proposed the steps, and relaxed on r²SCAN+rVV10's forces at the k-point (¼, ¼, ¼). Values in r²SCAN, PBEsol and LDA are each relaxed again in that functional, on its own lattice, and HSE06's are single points on the r²SCAN+rVV10 structures. Energies, gaps and charges are taken on four k-points that include Γ, after a search for lower electronic states, which also tries spin in the main method, and in the others if the gap is narrow. A gap is between the last filled and the first empty level there, a defect's included. The smooth cutoff is centred at 570 eV, or 510 eV in HSE06. The cell's edges are free and its angles held. The polar phase's long axis is a, its polar and spacer layers alternate along b, and its polar axis is c. Space groups are those of the pure oxides. The starting state was tested for a plateau by relaxing its atoms further, towards 0.001 eV/Å, and then its cell if they moved, and any fall of over 0.5 meV per formula unit was kept. The reversed states and any minimum on a route weren't tested so. Coordinations are Hoppe's effective ones, with their weighted bond lengths. The dopants' and vacancies' sites aren't searched again in the reversed state, so it can differ in energy. Uniform reversal is a climbing elastic band on which the rows of anions along c are held in step, as is the ions' net shift along a and b. The atoms are otherwise free. A barrier is its top over the starting state. That top wasn't tested for a second unstable direction, so a lower way may lie beside it. The polarisation is half the charge that a reversal moves along c, by Berry phases. Those phases, and the images' and the reversed state's energies, are at (¼, ¼, ¼). The steepest slope is the field along c at which the band's own path would run downhill throughout. Nothing is relaxed in a field, so it only estimates the intrinsic coercive field. Real films switch by nuclei and moving walls, at lower fields. The free path holds no atoms, and its barrier depends on the cell's size. It was searched with PET-MAD, on which its way between the saddles rests. The other methods have only the saddle that is highest in the main one.", "known_errors": ["The checks against measurements give mean differences, for r²SCAN+rVV10 unless another method is named. Our marks were set beforehand. A value's is in brackets, and changes between compositions or stresses have to be within 50% of their size, with 80% going the right way.", "The polarisation by the tetragonal route, against spontaneous ones inferred from Y-doped HfO2 films: 12% off on 3 values (mark 20%). This met our marks.", "That polarisation, against √3 times the remanent one of (111) HfO2 films with Ce, Y or Zr: 2.1 times as large on 5 values (mark 20%); the changes are 46% off; 2 of 2 go the right way. This missed our marks. A remanent value counts only the part of a film that is polar and switches.", "The steepest slope of a uniform reversal's energy against its polarisation, on the route where it's least, against the coercive fields along c of (111) HfO2 films with Ce, Y or Zr: 7.7 times as large on 5 values (mark 50%). This missed our marks. Films switch by nuclei and moving walls.", "Barriers have no measured values. Other dopants weren't checked, nor the effects of vacancies or strain.", "VASP's r²SCAN+rVV10 differs by 4% on 22 barriers (of 74 meV per formula unit on average).", "In undoped crystals, on 24 barriers (of 106 meV per formula unit on average), the differences from the RPA are 5% for r²SCAN+rVV10, 7% for r²SCAN, 5% for PBEsol, 9% for LDA and 12% for HSE06.", "The free path is searched twice, the second time harder, and the lower sound one is kept. ", "Our DFT code warns that the Berry phases' mesh is coarse, but 2×2×4 k-points changed 15 polarisations by 0.3% at most.", "Another quasi-random arrangement of the dopants changed 48 uniform barriers by 11% on average, and 37 meV per formula unit at most."], "doubts": ["Some of these results are doubtful; see the notes after them."], "starting_state": {"r²SCAN+rVV10": {"a_b_c_A": [5.268, 5.077, 5.104], "volume_per_cation_site_A3": 34.13, "by_element": {"Ce": {"coordination": 6.8, "bond_A": 2.272, "bader_charge_e": 2.42}, "Hf": {"coordination": 6.8, "bond_A": 2.136, "bader_charge_e": 2.73}, "O": {"coordination": 3.4, "bond_A": 2.147, "bader_charge_e": -1.35}}, "mean_anion_shifts_from_fluorite_A": {"tetragonal_along_a": 0.338, "polar_along_c": 0.266, "antipolar_along_c": 0.27}}, "gap_eV": {"r²SCAN+rVV10": 2.35, "HSE06": 3.93}}, "uniform_reversal": {"by the tetragonal structure": {"motion": "The threefold oxygens go back through their fluorite sites, and the same layers end polar.", "barrier_meV_per_formula_unit": {"r²SCAN+rVV10": 57.4, "r²SCAN": 57.8, "PBEsol": 50.2, "LDA": 47.0, "HSE06": 53.4}, "polarisation_uC_per_cm2": {"r²SCAN+rVV10": 48.1, "r²SCAN": 46.1, "PBEsol": 47.8, "LDA": 49.7}, "steepest_slope_as_a_field_there_and_back_MV_per_cm": {"r²SCAN+rVV10": [14.3, 14.3], "r²SCAN": [14.3, 14.2], "PBEsol": [13.5, 13.5], "LDA": [13.2, 13.2]}, "reversed_state's_energy_meV_per_formula_unit": {"r²SCAN+rVV10": -0.2, "r²SCAN": -0.1, "PBEsol": -0.2, "LDA": -0.2}, "r²SCAN+rVV10": {"tetragonal_minimum": "yes", "anions'_mean_travel_against_the_cations_A": 0.531, "effective_charge_of_an_anion_over_that_travel_e": -1.93, "images": {"charge_switched_uC_per_cm2": [0.0, 6.5, 12.7, 19.3, 25.6, 31.1, 48.4, 65.2, 70.6, 77.0, 83.6, 89.9, 96.3], "energy_meV_per_formula_unit": [0.0, 7.1, 24.3, 43.3, 54.7, 57.4, 52.6, 57.3, 54.6, 43.1, 24.1, 6.9, -0.2], "largest_force_left_eV_per_A": 0.03}}, "top": {"r²SCAN+rVV10": {"a_b_c_A": [5.232, 5.101, 5.108], "volume_per_cation_site_A3": 34.08, "by_element": {"Ce": {"coordination": 7.7, "bond_A": 2.299, "bader_charge_e": 2.42}, "Hf": {"coordination": 6.3, "bond_A": 2.128, "bader_charge_e": 2.73}, "O": {"coordination": 3.2, "bond_A": 2.148, "bader_charge_e": -1.35}}, "mean_anion_shifts_from_fluorite_A": {"tetragonal_along_a": 0.273, "polar_along_c": 0.086, "antipolar_along_c": 0.061}}, "gap_eV": {"r²SCAN+rVV10": 2.55, "HSE06": 4.05}}}, "with the layers changing roles": {"motion": "The spacer layers turn polar as the polar ones turn into spacers. Halfway is the Pbcn structure, or the tetragonal one where the antipolar shift vanishes.", "barrier_meV_per_formula_unit": {"r²SCAN+rVV10": 72.0, "r²SCAN": 46.6, "PBEsol": 70.4, "LDA": 111.8, "HSE06": 34.8}, "HSE06_along_the_band": {"about": "The r²SCAN+rVV10 top is image 4, where the start is 0. HSE06 was run on each inner image whose r²SCAN+rVV10 energy over the start is positive and exceeds 80% of HSE06's at that top, and its highest counts as its top. Its own path wasn't relaxed.", "energy_by_image_meV_per_formula_unit": {"2": 24.1, "3": 34.8, "4": 30.1, "5": 11.4, "6": -2.8, "7": 11.3, "8": 30.1, "9": 34.8, "10": 24.3}}, "another_way": "In r²SCAN+rVV10 this band keeps an antipolar shift halfway, as the Pbcn structure does. A second band to the same state, begun by the tetragonal structure, has a barrier of 58.9 meV per formula unit. So this route's other values aren't for the lowest way to that state.", "polarisation_uC_per_cm2": {"r²SCAN+rVV10": 48.2, "r²SCAN": 46.1, "PBEsol": 47.8, "LDA": 49.7}, "steepest_slope_as_a_field_there_and_back_MV_per_cm": {"r²SCAN+rVV10": [14.0, 14.0], "r²SCAN": [12.5, 12.6], "PBEsol": [13.7, 13.7], "LDA": [18.1, 18.0]}, "reversed_state's_energy_meV_per_formula_unit": {"r²SCAN+rVV10": 0.0, "r²SCAN": 0.0, "PBEsol": 0.0, "LDA": 0.0}, "antipolar_shift_near_halfway_A": {"r²SCAN+rVV10": 0.38, "r²SCAN": 0.39, "PBEsol": 0.37, "LDA": 0.34}, "r²SCAN+rVV10": {"anions'_mean_travel_against_the_cations_A": 0.531, "effective_charge_of_an_anion_over_that_travel_e": -1.93, "images": {"charge_switched_uC_per_cm2": [0.0, 9.6, 20.1, 29.2, 36.8, 44.1, 48.1, 52.2, 59.5, 67.1, 76.1, 86.6, 96.3], "energy_meV_per_formula_unit": [0.0, 12.8, 43.0, 65.0, 72.1, 66.4, 61.8, 66.4, 72.1, 65.1, 43.3, 12.9, 0.0], "largest_force_left_eV_per_A": 0.05}}, "top": {"r²SCAN+rVV10": {"a_b_c_A": [5.533, 5.05, 5.169], "volume_per_cation_site_A3": 36.11, "by_element": {"Ce": {"coordination": 6.4, "bond_A": 2.263, "bader_charge_e": 2.43}, "Hf": {"coordination": 5.8, "bond_A": 2.088, "bader_charge_e": 2.73}, "O": {"coordination": 2.9, "bond_A": 2.104, "bader_charge_e": -1.35}}, "mean_anion_shifts_from_fluorite_A": {"tetragonal_along_a": 0.463, "polar_along_c": 0.072, "antipolar_along_c": 0.303}}, "gap_eV": {"r²SCAN+rVV10": 2.41, "HSE06": 4.02}}}, "across the cation planes": {"motion": "The threefold oxygens go on through a plane of cations, by the Pbcm structure. That moves charge the opposite way to the other two routes.", "barrier_meV_per_formula_unit": {"r²SCAN+rVV10": 162.0, "r²SCAN": 175.5, "PBEsol": 162.0, "HSE06": 193.6}, "polarisation_uC_per_cm2": {"r²SCAN+rVV10": 71.7, "r²SCAN": 73.1, "PBEsol": 72.2, "LDA": 72.4}, "steepest_slope_as_a_field_there_and_back_MV_per_cm": {"r²SCAN+rVV10": [15.8, 15.8], "r²SCAN": [16.6, 16.7], "PBEsol": [17.2, 17.5]}, "reversed_state's_energy_meV_per_formula_unit": {"r²SCAN+rVV10": -0.2, "r²SCAN": -0.2, "PBEsol": -0.2, "LDA": -0.2}, "no_field": "In LDA the band takes another way, or is too irregular for one.", "r²SCAN+rVV10": {"anions'_mean_travel_against_the_cations_A": 0.745, "effective_charge_of_an_anion_over_that_travel_e": -2.05, "images": {"charge_switched_uC_per_cm2": [0.0, 8.1, 18.3, 32.9, 51.3, 71.7, 92.0, 110.5, 125.0, 135.3, 143.3], "energy_meV_per_formula_unit": [0.0, 8.7, 36.2, 84.3, 137.8, 161.8, 137.7, 84.2, 36.0, 8.5, -0.2], "largest_force_left_eV_per_A": 0.05}}, "top": {"r²SCAN+rVV10": {"a_b_c_A": [5.294, 5.037, 4.993], "volume_per_cation_site_A3": 33.29, "by_element": {"Ce": {"coordination": 6.6, "bond_A": 2.274, "bader_charge_e": 2.4}, "Hf": {"coordination": 6.1, "bond_A": 2.115, "bader_charge_e": 2.72}, "O": {"coordination": 3.0, "bond_A": 2.117, "bader_charge_e": -1.34}}, "mean_anion_shifts_from_fluorite_A": {"tetragonal_along_a": 0.373, "polar_along_c": 0.624, "antipolar_along_c": 0.624}}, "gap_eV": {"r²SCAN+rVV10": 2.17, "HSE06": 3.67}}}}, "easiest_uniform_route": {"r²SCAN+rVV10": "by the tetragonal structure or with the layers changing roles (within 2 meV)", "r²SCAN": "with the layers changing roles", "note": "r²SCAN+rVV10 counts the second band with the layers changing roles. The other methods have only the first bands."}, "lowest_free_path_found": {"search": "PET-MAD relaxed 14 paths, towards 3 reversed states. The one that was kept, by its r²SCAN+rVV10 top, began as the route across the cation planes, taken by single rows of oxygen. It has 9 high summits in PET-MAD, of which r²SCAN+rVV10 refined 2. No path began from the second, lower band with the layers changing roles, which might have led to a lower one.", "barrier_meV_per_formula_unit": {"r²SCAN+rVV10": 50.9, "PBEsol": 49.5, "LDA": 49.6}, "PET-MAD": {"deepest_well_on_the_way_under_both_polar_states_meV_per_formula_unit": 4}, "r²SCAN+rVV10": {"barrier_eV_per_cell": 1.63, "barrier_over_the_lowest_uniform_one": 0.89, "rows_of_oxygen_at_the_top": {"under a fifth of the way": 2, "on their way": 1, "over four fifths of the way": 5}}, "top": {"r²SCAN+rVV10": {"a_b_c_A": [5.259, 5.055, 5.121], "volume_per_cation_site_A3": 34.04, "by_element": {"Ce": {"coordination": 6.7, "bond_A": 2.28, "bader_charge_e": 2.41}, "Hf": {"coordination": 6.8, "bond_A": 2.135, "bader_charge_e": 2.73}, "O": {"coordination": 3.4, "bond_A": 2.145, "bader_charge_e": -1.34}}, "mean_anion_shifts_from_fluorite_A": {"tetragonal_along_a": 0.275, "polar_along_c": 0.763, "antipolar_along_c": 0.769}}, "gap_eV": {"r²SCAN+rVV10": 2.16, "HSE06": 3.66}}}, "changes": {"from": "HfO2 with Ce on 12.5% of the cation sites, stress-free", "the barrier to uniform reversal by the tetragonal structure, in meV per formula unit": {"r²SCAN+rVV10": -3.1, "r²SCAN": -3.5, "PBEsol": -3.2, "LDA": -2.0, "HSE06": -3.1, "methods_agree_on_the_sign": "too close to tell"}, "the barrier to uniform reversal with the layers changing roles, in meV per formula unit": {"r²SCAN+rVV10": -9.2, "r²SCAN": -8.7, "PBEsol": -8.4, "LDA": -8.8, "HSE06": -7.2, "methods_agree_on_the_sign": "yes", "note": "The other case's record lists a doubt on this."}, "the barrier to uniform reversal across the cation planes, in meV per formula unit": {"r²SCAN+rVV10": 0.2, "r²SCAN": 1.1, "PBEsol": -1.8, "HSE06": 2.3, "methods_agree_on_the_sign": "too close to tell among these, but there is no value in LDA"}, "the barrier on the lowest free path found, in meV per formula unit": {"r²SCAN+rVV10": -6.9, "PBEsol": -1.4, "methods_agree_on_the_sign": "no among these, but there is no value in r²SCAN", "note": "The other case's record lists a doubt on this. The two paths lead to different reversed states, by different routes, which the methods can rank differently. The two paths differ in kind, as only one has its rows in step at its top."}, "the polarisation that reverses by the tetragonal structure, in μC/cm²": {"r²SCAN+rVV10": -0.8, "r²SCAN": -0.8, "PBEsol": -1.0, "LDA": -1.0, "methods_agree_on_the_sign": "yes"}, "the polarisation that reverses across the cation planes, in μC/cm²": {"r²SCAN+rVV10": 0.5, "r²SCAN": 0.6, "PBEsol": 0.8, "LDA": 0.8, "methods_agree_on_the_sign": "yes"}}, "r²SCAN+rVV10_structure_at_the_top_by_the_tetragonal_structure": {"cell_A": [[10.464, 0.0, 0.0], [0.0, 10.202, 0.0], [0.0, 0.0, 10.215]], "fractional_positions": {"Ce": "0.0003 0.0023 0.0212; 0.0027 0.0004 0.5120; 0.2521 0.9997 0.7664; 0.7432 0.0030 0.7650", "Hf": "0.9974 0.2542 0.2655; 0.9954 0.2534 0.7632; 0.0034 0.5025 0.0109; 0.0052 0.5034 0.5144; 0.9946 0.7440 0.2618; 0.9951 0.7456 0.7636; 0.2515 0.0014 0.2634; 0.2538 0.2525 0.0131; 0.2561 0.2484 0.5091; 0.2438 0.5029 0.2609; 0.2451 0.5001 0.7611; 0.2572 0.7435 0.0114; 0.2568 0.7458 0.5117; 0.5035 0.0047 0.0148; 0.5053 0.0035 0.5073; 0.4951 0.2510 0.2605; 0.4951 0.2532 0.7585; 0.5052 0.5028 0.0078; 0.5069 0.5049 0.5085; 0.4925 0.7488 0.2576; 0.4952 0.7464 0.7589; 0.7410 0.0061 0.2616; 0.7522 0.2572 0.0156; 0.7543 0.2532 0.5109; 0.7446 0.5065 0.2604; 0.7464 0.5043 0.7604; 0.7538 0.7471 0.0107; 0.7539 0.7502 0.5082", "O": "0.1527 0.1316 0.1377; 0.1113 0.1376 0.3785; 0.1414 0.1396 0.6331; 0.1097 0.1413 0.8855; 0.0921 0.3870 0.1543; 0.1602 0.3896 0.4061; 0.0891 0.3910 0.6587; 0.1588 0.3898 0.9082; 0.1481 0.6291 0.1346; 0.1000 0.6303 0.3851; 0.1528 0.6245 0.6317; 0.1001 0.6251 0.8831; 0.0982 0.8835 0.1713; 0.1649 0.8845 0.4073; 0.1048 0.8701 0.6565; 0.1457 0.8713 0.9109; 0.3992 0.1158 0.1507; 0.3546 0.1174 0.3966; 0.3992 0.1204 0.6412; 0.3616 0.1264 0.9038; 0.3420 0.3656 0.1532; 0.4103 0.3656 0.4025; 0.3385 0.3607 0.6535; 0.4068 0.3717 0.8981; 0.3974 0.6175 0.1377; 0.3521 0.6189 0.3882; 0.4011 0.6128 0.6413; 0.3522 0.6214 0.8874; 0.3442 0.8658 0.1432; 0.4086 0.8702 0.3905; 0.3575 0.8593 0.6383; 0.4022 0.8691 0.8949; 0.6461 0.1318 0.1314; 0.6011 0.1314 0.3795; 0.6375 0.1404 0.6273; 0.6001 0.1346 0.8871; 0.5932 0.3855 0.1493; 0.6586 0.3898 0.4006; 0.5900 0.3922 0.6532; 0.6571 0.3877 0.9009; 0.6468 0.6344 0.1400; 0.6009 0.6375 0.3889; 0.6511 0.6343 0.6392; 0.6014 0.6310 0.8882; 0.5895 0.8920 0.1637; 0.6595 0.8937 0.4102; 0.5947 0.8820 0.6503; 0.6431 0.8809 0.9156; 0.8895 0.1324 0.1521; 0.8480 0.1232 0.3917; 0.8899 0.1333 0.6441; 0.8560 0.1333 0.8977; 0.8436 0.3784 0.1457; 0.9103 0.3667 0.4011; 0.8404 0.3736 0.6453; 0.9070 0.3734 0.8961; 0.8970 0.6245 0.1390; 0.8503 0.6151 0.3929; 0.9008 0.6183 0.6436; 0.8502 0.6178 0.8931; 0.8403 0.8734 0.1428; 0.8978 0.8604 0.3870; 0.8548 0.8640 0.6383; 0.8918 0.8620 0.8897"}}, "notes_on_the_results": {"doubts": ["In LDA the band with the layers changing roles turns sharply at its highest image, which thus wasn't climbing when the band ended. So that barrier is only that image's height, and may be no saddle's.", "In LDA the band across the cation planes settled on another way than in r²SCAN+rVV10, so its top (154.7 meV per formula unit) isn't counted as this route's barrier."]}, "run_times": ["tighter r²SCAN+rVV10 relaxations of the phases in our DFT code, 4 runs (96 atoms): 129 to 498 s each on 8 vCPUs (Intel Xeon).", "one route's r²SCAN+rVV10 relaxations and elastic bands in our DFT code, with starts and steps from PET-MAD, 4 runs (96 atoms): 1,032 to 2,657 s each on 8 vCPUs (AMD EPYC, Intel Xeon).", "a search for paths with PET-MAD, and its r²SCAN+rVV10 saddles in our DFT code, 2 runs (96 atoms): 1,562 to 1,911 s each on 16 vCPUs (AMD EPYC, Intel Xeon).", "r²SCAN+rVV10 single points in our DFT code, with a search for lower electronic states and Bader charges (96 atoms): 7,518 s on 8 vCPUs (Intel Xeon).", "the phases, bands and saddle relaxed again in r²SCAN, in our DFT code, with steps from PET-MAD (96 atoms): 2,995 s on 8 vCPUs (Intel Xeon).", "tighter r²SCAN relaxations of the phases in our DFT code (96 atoms): 392 s on 8 vCPUs (AMD EPYC).", "r²SCAN single points in our DFT code, with a search for lower electronic states (96 atoms): 875 s on 8 vCPUs (AMD EPYC).", "the phases, bands and saddle relaxed again in PBEsol, in our DFT code, with steps from PET-MAD (96 atoms): 2,748 s on 8 vCPUs (AMD EPYC).", "tighter PBEsol relaxations of the phases in our DFT code (96 atoms): 821 s on 8 vCPUs (Intel Xeon).", "PBEsol single points in our DFT code, with a search for lower electronic states (96 atoms): 1,320 s on 8 vCPUs (Intel Xeon).", "the phases, bands and saddle relaxed again in LDA, in our DFT code, with steps from PET-MAD (96 atoms): 3,734 s on 8 vCPUs (Intel Xeon).", "tighter LDA relaxations of the phases in our DFT code (96 atoms): 194 s on 8 vCPUs (Intel Xeon).", "LDA single points in our DFT code, with a search for lower electronic states (96 atoms): 1,055 s on 8 vCPUs (Intel Xeon).", "HSE06 single points in our DFT code, with a search for lower electronic states, 2 runs (96 atoms): 102 to 115 s each on one H100.", "r²SCAN+rVV10 single points in our DFT code, with a search for lower electronic states and Berry phases (96 atoms): 4,398 s on 8 vCPUs (Intel Xeon).", "r²SCAN single points in our DFT code, with a search for lower electronic states and Berry phases (96 atoms): 3,470 s on 8 vCPUs (AMD EPYC).", "PBEsol single points in our DFT code, with a search for lower electronic states and Berry phases (96 atoms): 3,987 s on 8 vCPUs (Intel Xeon).", "LDA single points in our DFT code, with a search for lower electronic states and Berry phases (96 atoms): 1,469 s on 8 vCPUs (AMD EPYC).", "r²SCAN+rVV10 single points in our DFT code, with a search for lower electronic states (96 atoms): 637 s on 8 vCPUs (Intel Xeon)."]}